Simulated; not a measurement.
{"formula": "InAlP2", "space_group": "I-42d", "property": "point defect", "of": {"defect": "interstitial H"}, "method": {"name": "HSE06 supercell at one k-point, with the atoms held where r²SCAN left them after a search in PBEsol, and corrected for its size", "program": "VASP 6.6.1, with our DFT code for the band gap and the permittivities, and pydefect 0.10.1 for the correction", "known_error": "Hydrogen's levels were 0.09 eV from measured ones on average in eight semiconductors."}, "notes": ["Charges from +1 to −1 were calculated, in a supercell of 48 atoms whose images lie 10.6 Å apart. There, at one mean-value k-point, away from Γ, VASP relaxed ten defect structures with PBEsol, and then, with r²SCAN, the best at each charge that the defect held. A relaxation stops, often at its first step in the second functional, once it is predicted to gain under 4 meV more in the first or 8 meV in the second, and that gain is counted. One that runs out of steps may have up to 50 meV left. The size correction (after Kumagai and Oba) uses a static permittivity of 10.9 to 11.1 by axis.", "Only its likeliest places were calculated, so a lower one may have been missed. Only the nearest neighbours are listed, so longer bonds may be left out.", "The remaining notes are on the crystal's structure and ground state.", "The gap in r²SCAN is typically 20 to 30% too narrow, by our tests."], "structure": {"cell": {"a": 5.691, "c": 11.327}, "sites": [["In", "4a", 0, 0, 0], ["Al", "4b", 0, 0, 0.5], ["P", "8d", 0.2773, 0.25, 0.125]], "relaxed_in": "r²SCAN", "starting_structure": "a calculated one from the Alexandria database"}, "values": {"host_band_gap_eV": 2.36, "stable_charges": [1, -1], "transition_levels": [{"charges": "+1/-1", "above_valence_band_eV": 1.43, "below_conduction_band_eV": 0.92}]}, "ground_state": {"method": "r²SCAN", "program": "our DFT code", "energy_above_hull_meV_per_atom": 0, "magnetic_order": "none"}, "notes_on_the_results": {"notes": ["VASP then ran HSE06 on four of the defect's structures and on the perfect cell, with the atoms held. Those are the states that were stable in r²SCAN or might become so, and the hybrid hasn't tested any other charge. The valence-band top is the perfect cell's highest level, moved by r²SCAN's step from its k-point to the true top, and the gap of 2.4 eV is HSE06's by our DFT code.", "As the Fermi level rises through the gap, the defect's charge goes from +1 to −1. (+1/−1) lies 1.43 eV above the valence-band top and 0.92 eV below the conduction-band bottom. It takes more than one electron at once (negative U), and there the charge 0 lies 0.54 eV higher.", "Counting from the valence-band top, the study from r²SCAN's energies, in the same gap, has (+1/−1) at 1.40 eV.", "At a charge of +1, it has 1 P at 1.41 Å. At a charge of −1, it has 2 Al at 1.89 to 1.93 Å."]}, "run_times": {"this_property": ["Our DFT code, r²SCAN single point (8 atoms, 75 k-points): 5 s on 4 vCPUs (AMD EPYC).", "Our DFT code, HSE06 single point with band energies (8 atoms, 75 k-points, bands at 3 k-points): 38 s on 16 vCPUs (AMD EPYC).", "Our DFT code, r²SCAN single point with band energies (8 atoms, 5×5×5 k-mesh, bands at 4 k-points): 6 s on 4 vCPUs (AMD EPYC).", "Our DFT code, r²SCAN DFPT Γ-point phonons, permittivity and Born charges with their ground state (8 atoms, 75 k-points, 7×7×7 k-mesh for the density and further k-points of its own for the field's response): 26 s on 16 vCPUs (AMD EPYC).", "pydefect, finite-size charge corrections, 16 runs: 2 to 3 s each on 4 vCPUs, summing to 35 s.", "Its runs, timed or not, include those on the perfect crystal, and the semilocal search for the defect's structures."]}}